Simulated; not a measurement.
{"property": "migration barrier, by several methods", "host": "MoS2", "host_structure": "bulk 2H", "defect": "interstitial Si", "charge": 0, "unpaired_electrons": 0, "definition": "The highest point of the lowest path that was found on which the guest can travel without end in at least one direction, counted from the defect's lowest form (a form is a relaxed local minimum), at a fixed charge and spin. As for diffusion in equilibrium, the path needn't pass through that form, though a guest that starts there has to get out of it first. The guest may take a host atom's site while that atom stays beside it (within 3.3 Å for the lowest form, unless the path has a lower one, and about 4.7 Å on the way, or 0.3 Å more in the larger cell). It leaves out the energy to form the defect, and any trapping at others. That path is r²SCAN's, for travel within the (0 0 1) plane. A rough first look in r²SCAN tried the charges +4, +2 and 0, and set aside +4, for which it had no lowest form that held its carriers. This one was taken as the lowest of the rest over part of the gap. It needn't be the stable one at a given Fermi level.", "in_every_method": "The structures are r²SCAN's, in fixed supercells on the host's measured lattice (Physical Review B 65, 092105, 2002), and the other methods' values are at those. A method shares the doubts of those that it builds on. There is no zero-point, thermal or spin–orbit term, and the two functionals have no added dispersion term. The values are for supercells with no spin polarisation, and a state with opposite moments on two parts of the defect can be lower.", "check_against_measurements": "Only the two functionals were set against measurements of anything like this defect. The search can miss a lower form or path, which no later method would mend, and a measured barrier can include trapping or be along a harder direction.", "methods": [{"method": "r²SCAN", "program": "dft", "how": "Plane-wave PAW DFT, on the host's measured lattice (Physical Review B 65, 092105, 2002), with the supercell fixed and all atoms free, but for one far atom in each layer, whose two coordinates along the layer were fixed to keep the layers in register. Forms were relaxed from many starts and joined by climbing-image elastic bands, in r²SCAN at 420 eV, in 72 sites with one mean-value k-point. The search then went on from its low forms and hops in 192 sites with one mean-value k-point. In all it took 213 relaxations and 178 bands in r²SCAN. r²SCAN's barrier is from single points on the deciding structures, at 520 eV with 2×2×2 k-points. Those runs were made earlier, and aren't among the times below.", "known_error": "It missed 10 loosely measured barriers of interstitials, most in nitrides, by 0.43 eV on average (at worst 1.15 too low).", "barrier_eV": 0.81}, {"method": "HSE06", "program": "dft", "how": "r²SCAN's value, plus the change from r²SCAN to HSE06 in self-consistent single points, in 72 sites at 520 eV with one mean-value k-point.", "known_error": "With its own structures it did about as well as r²SCAN on those.", "barrier_eV": 0.63}, {"method": "RPA+ on r²SCAN's orbitals", "program": "dft", "how": "r²SCAN's value, plus the change from r²SCAN to exact exchange with random-phase correlation and a local short-range correction, evaluated once on r²SCAN's orbitals. That is for the whole cell of 72 sites at 500 eV, without the cores' correlation, at the one k-point (½, ½, ½).", "known_error": "It wasn't checked on this sort of defect, and was no nearer than r²SCAN to other guests' measured barriers. Another k-point moved its change by up to 0.24 eV in a test with a small gap, and by 0.03 or less in four others.", "doubts": ["Some of these results are doubtful; see the notes after them."], "barrier_eV": 0.76, "each_run_with_its_scf": ["27.4 minutes on 32 vCPUs, with 23 GiB", "30.3 minutes on 32 vCPUs, with 23 GiB"], "notes_on_the_results": {"doubts": ["r²SCAN's gap at that k-point is only 0.16 eV in one structure, and the RPA is unsure at small gaps."]}}, {"method": "RPA+ on HSE06's orbitals", "program": "dft", "how": "HSE06's value, plus the change from HSE06 to exact exchange with random-phase correlation and a local short-range correction, evaluated once on HSE06's orbitals. That is for the whole cell of 72 sites at 500 eV, without the cores' correlation, at the one k-point (½, ½, 0).", "known_error": "It wasn't checked on this sort of defect, and was no nearer than r²SCAN to other guests' measured barriers. Other k-points moved its change by up to 0.05 eV in five hops in Si and Ge.", "doubts": ["Some of these results are doubtful; see the notes after them."], "barrier_eV": 0.8, "each_run_with_its_scf": ["36.2 minutes on 32 vCPUs, with 29 GiB", "24.4 minutes on 32 vCPUs, with 29 GiB"], "notes_on_the_results": {"doubts": ["HSE06's gap at that k-point is only 0.21 eV in one structure, and the RPA is unsure at small gaps.", "The program warned of excitonic_instability and gap_may_close, as given below."]}}, {"method": "CCSD(T) embedded in RPA+", "program": "dft", "how": "The value in RPA+ on HSE06's orbitals, plus the change when coupled cluster with singles, doubles and perturbative triples replaces it for 90 electrons on and around 1 Si, 7 S and 3 Mo, in the same cell and at the same k-point. It keeps about 8 to 11 virtual natural orbitals for each occupied one, with an MP2 correction for more. The rest of the crystal stays in RPA+.", "known_error": "It wasn't checked on this sort of defect, and was no nearer than r²SCAN to other guests' measured barriers. A larger region or more virtual orbitals moved it by up to 0.03 eV in five simple closed-shell hops.", "doubts": ["Some of these results are doubtful; see the notes after them."], "barrier_eV": 0.93, "each_run_with_its_scf_and_rpa": ["132.2 minutes on 60 vCPUs, with 55 GiB", "159.3 minutes on 60 vCPUs, with 55 GiB"], "notes_on_the_results": {"doubts": ["The region's orbitals weren't clearly set apart from the rest in both structures, so the two regions may not be alike.", "The program warned of embedding_orbital_count_uncertain, excitonic_instability and gap_may_close, as given below."]}}], "warnings_in_those_runs": {"excitonic_instability": "This calculation may have missed a lower-energy state that has a band gap or unpaired electrons.", "gap_may_close": "In an SCF for embedding: The band gap may be spurious or overestimated because this calculation uses exact exchange with too few k-points.", "correlation_precision": "With these settings, the correlated method runs partly below double precision.", "embedding_orbital_count_uncertain": "The ccsd_t region doesn't have a well-defined number of occupied orbitals, so its energy can jump between runs."}, "structures": {"about": "r²SCAN's places in the smaller cell, in Å, of the atoms near the change, at the minimum and then at the saddle, where like atoms are paired by nearness. The saddle needn't lie beside the minimum, so the arrows needn't show a single hop, and an atom's periodic image may be nearer to the guest than the place that is shown. A star marks CCSD(T)'s region.", "unit_cell_ang": [[3.169, 0.0, 0.0], [-1.585, 2.744, 0.0], [0.0, 0.0, 12.324]], "supercell_ang": [[9.507, 5.489, 0.0], [0.0, -10.978, 0.0], [0.0, 0.0, -12.324]], "atoms": ["Si* 0.00 0.00 0.00 → -1.50 0.40 0.91", "S* -1.54 -0.90 1.53 → -1.63 -1.65 1.16", "S* 0.01 1.78 1.53 → 0.03 1.89 1.61", "S* -3.17 1.83 1.56 → -3.15 1.83 1.59", "S* 1.55 0.90 -1.53 → 1.58 0.92 -1.54", "S* 0.00 -1.79 -1.53 → 0.01 -1.82 -1.55", "S* -1.56 0.90 -1.53 → -1.60 0.94 -1.62", "S* 1.56 -0.90 1.53 → 1.59 -0.92 1.57", "Mo* 0.00 -1.84 3.11 → -0.01 -1.88 3.07", "Mo* -1.58 0.91 3.12 → -1.56 1.06 3.29", "Mo* -3.17 -1.85 3.13 → -3.18 -1.90 3.08", "S -3.17 -3.67 1.55 → -3.22 -3.78 1.59", "S 0.01 -3.67 1.56 → 0.03 -3.76 1.59", "S -1.58 -0.92 4.67 → -1.59 -0.92 4.59", "S -3.18 -1.83 -1.56 → -3.18 -1.82 -1.55", "S -4.75 -0.93 1.56 → -4.78 -0.94 1.57"]}, "run_times": ["r²SCAN single point, in the DFT code, 2 runs (73 atoms): 11 to 12 s each on 16 vCPUs (AMD EPYC).", "HSE06 single point, in the DFT code, 2 runs (73 atoms): 58 to 70 s each on 16 vCPUs (AMD EPYC).", "RPA+ single point on r²SCAN's orbitals, in the DFT code, 4 runs (73 atoms): 1,538 to 1,818 s each on 32 vCPUs (AMD EPYC).", "RPA+ single point on HSE06's orbitals, in the DFT code, 2 runs (73 atoms): 1,462 to 2,176 s each on 32 vCPUs (AMD EPYC).", "CCSD(T) within RPA+ single point on HSE06's orbitals, in the DFT code, 3 runs (73 atoms): 7,933 to 10,221 s each on 60 vCPUs (Intel Xeon)."]}